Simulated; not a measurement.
{"material": "amorphous InTaO₄ on monolayer MoS₂", "family": "amorphous insulators on monolayer channels", "design": {"channel": "MoS2", "host": "In", "guest": "Ta", "share": 0.5, "nitrogen": 0}, "what": "one periodic stack of amorphous InTaO₄ and monolayer MoS₂, with two interfaces", "formula": "In19Mo12Ta19H8O80S24", "method": "A stack is periodic, with one perfect trigonal prismatic sheet of 12 formula units between the two faces of a film of the insulator. The film was melted and quenched alone by the learned potential PET-MAD, with every mass set to 25 u, and four hydrogens on each face, which extra anions balance (two H₂O in an oxide). Restraints kept it within 21 Å, the anions apart, and each hydrogen on an anion near its face. That potential, with D3's dispersion, laid the sheet on the film and set the stack's height. Then r²SCAN+rVV10 relaxed its atoms for up to about eight steps at Γ, and r²SCAN at one other k-point lined up the sheet and the film's middle by the potentials at their atoms. The insulator's edges are medians over 6 cells of the glass alone, which PET-MAD quenched and r²SCAN relaxed. They are from PBE0 with 1/ε∞ of exact exchange, in one snapshot of PET-MAD's zero-point and 300 K vibrations. The sheet is cut from the 2H crystal, as r²SCAN+rVV10 relaxes that. Its edges are the free sheet's in HSE06, each moved as spin–orbit coupling moves r²SCAN's. The code is our DFT code, but for the crystal, the spin–orbit shifts and the glass's ε∞, which are VASP's.", "check_against_measurements": {"summary": "This method failed its check, against 20 barriers for holes by photoemission on MoS₂ and WS₂ of one or more layers. A change of insulator was 1.31 eV off (root mean square), where 0.5 was allowed and predicting no change gives 1.28. The values were 1.0 eV off, and the worst, one each of TiO₂ and ZnO, 2.5 eV. Three changes of channel on silica were 0.95 eV off, against 0.57. Six conduction edges by internal photoemission were from 0.4 eV too low to 1.4 eV too high. These figures are from before hydrogen was tethered to the anions in the melt. The channel's gap, which the barrier for electrons subtracts, is unchecked, as are the density, the permittivity and the bonds.", "properties": {}}, "caveats": ["The barriers rest on the dipoles of the film's faces, which the potential and the assumed amount of hydrogen set, and the standard errors leave that out. The potential feels no long-range field, and nothing keeps a film unpolarised. So a stack's barriers are for the film's middle, between faces whose own can differ by 2 eV. An insulator that is grown on a sheet may meet it quite differently, and its screening of the sheet's gap isn't included.", "A stack has a gap if r²SCAN gives it over 0.3 eV at its one k-point. The others are averaged in, and the mean is unsound if they are the majority.", "By our own rule, a cell is partly crystallised if its cations' strongest Bragg peak is over half a perfect crystal's. Glassy ones have 0.15 to 0.4 of it, and some lie between.", "The hybrid's gaps of these glasses can miss those of real films by about 2 eV either way. Silica's is 9.9 eV against a measured 8.9 (Afanas'ev and Stesmans, 2000).", "The quick quench leaves defects in some films, such as molecules of water, or silicon with under four anions."], "this_stack": {"electron_barrier_ev": 0.192, "hole_barrier_ev": 2.433, "r2scan_gap_at_one_k_point_ev": 1.96}, "mean_of_all_stacks": {"electron_barrier_ev": 0.655, "hole_barrier_ev": 1.969, "percent_with_a_gap": 100.0}, "partly_crystallised": false, "strongest_bragg_peak_of_the_cations": 0.306, "closest_pair_across_without_hydrogen": {"atoms": "S–O", "angstrom": 2.83}, "hydrogens_on_no_anion": 0, "oxygens_with_two_or_more_hydrogens": 0, "quench_ps": 14.7, "structure_from_learned_potential": {"lattice_angstrom": [[11.0, 0.0, 0.0], [-5.5, 9.526, 0.0], [0.0, 0.0, 25.158]], "sites_fractional": [["Mo", 0.1796, 0.6791, 0.0548], ["S", 0.8463, 0.3454, 0.994], ["S", 0.8455, 0.3455, 0.1174], ["Mo", 0.3468, 0.0122, 0.0553], ["S", 0.0116, 0.679, 0.9937], ["S", 0.0135, 0.6782, 0.1175], ["Mo", 0.1808, 0.1785, 0.0562], ["S", 0.8471, 0.8451, 0.9954], ["S", 0.8467, 0.8443, 0.1187], ["Mo", 0.3476, 0.5128, 0.0546], ["S", 0.0115, 0.1776, 0.996], ["S", 0.0139, 0.1798, 0.1179], ["Mo", 0.5133, 0.8454, 0.0555], ["S", 0.1795, 0.5117, 0.993], ["S", 0.1832, 0.5153, 0.1159], ["Mo", 0.5144, 0.3455, 0.0559], ["S", 0.1788, 0.0116, 0.9941], ["S", 0.1808, 0.0122, 0.1178], ["Mo", 0.6802, 0.6776, 0.0563], ["S", 0.3474, 0.3446, 0.9938], ["S", 0.3474, 0.3473, 0.1173], ["Mo", 0.8454, 0.0101, 0.057], ["S", 0.5153, 0.6798, 0.9937], ["S", 0.5122, 0.6788, 0.1173], ["Mo", 0.6794, 0.1781, 0.0557], ["S", 0.347, 0.8457, 0.9935], ["S", 0.3459, 0.8453, 0.117], ["Mo", 0.8459, 0.5117, 0.0558], ["S", 0.514, 0.1795, 0.9938], ["S", 0.5129, 0.1784, 0.1175], ["Mo", 0.0131, 0.845, 0.0563], ["S", 0.68, 0.5115, 0.9942], ["S", 0.6804, 0.5109, 0.1178], ["Mo", 0.0134, 0.3469, 0.056], ["S", 0.6809, 0.0116, 0.9941], ["S", 0.6786, 0.0116, 0.1181], ["In", 0.9178, 0.7762, 0.7664], ["In", 0.1932, 0.2733, 0.3671], ["Ta", 0.2497, 0.3864, 0.587], ["O", 0.1629, 0.779, 0.3664], ["O", 0.5621, 0.8194, 0.6694], ["O", 0.1991, 0.483, 0.3668], ["O", 0.3237, 0.5549, 0.6301], ["O", 0.0515, 0.9589, 0.8163], ["O", 0.3268, 0.1697, 0.7216], ["Ta", 0.1798, 0.0404, 0.5379], ["O", 0.842, 0.5866, 0.8069], ["O", 0.3257, 0.5055, 0.7355], ["O", 0.2204, 0.661, 0.462], ["O", 0.5634, 0.8176, 0.862], ["O", 0.0794, 0.261, 0.2993], ["In", 0.6699, 0.5023, 0.2905], ["In", 0.5987, 0.0059, 0.6335], ["O", 0.4514, 0.7706, 0.7642], ["O", 0.5454, 0.4756, 0.801], ["O", 0.2568, 0.045, 0.6113], ["O", 0.8921, 0.4151, 0.6238], ["O", 0.6212, 0.3162, 0.2529], ["O", 0.1351, 0.2259, 0.8839], ["O", 0.1093, 0.0821, 0.4729], ["O", 0.9246, 0.3494, 0.7338], ["Ta", 0.5702, 0.193, 0.5205], ["In", 0.6473, 0.6835, 0.411], ["In", 0.3352, 0.3391, 0.8448], ["O", 0.1677, 0.2188, 0.7866], ["O", 0.7393, 0.1668, 0.377], ["O", 0.3297, 0.5341, 0.2645], ["O", 0.6775, 0.5957, 0.476], ["O", 0.5282, 0.009, 0.5596], ["In", 0.8618, 0.0918, 0.3203], ["In", 0.3356, 0.8465, 0.3093], ["O", 0.8795, 0.0623, 0.7648], ["O", 0.5968, 0.607, 0.3364], ["O", 0.7621, 0.8916, 0.2823], ["Ta", 0.6897, 0.4625, 0.7673], ["O", 0.3692, 0.4433, 0.5322], ["Ta", 0.9062, 0.2761, 0.6637], ["In", 0.2367, 0.3043, 0.7115], ["O", 0.0883, 0.4231, 0.5609], ["Ta", 0.4424, 0.2037, 0.6524], ["Ta", 0.8258, 0.7233, 0.523], ["O", 0.4759, 0.8477, 0.2484], ["O", 0.0019, 0.0783, 0.3756], ["O", 0.8682, 0.9756, 0.8808], ["O", 0.7486, 0.8957, 0.3974], ["O", 0.3502, 0.1619, 0.837], ["O", 0.3495, 0.2695, 0.4006], ["O", 0.2222, 0.9127, 0.4975], ["In", 0.5389, 0.7089, 0.2792], ["O", 0.6892, 0.2997, 0.7931], ["O", 0.7872, 0.6078, 0.7116], ["O", 0.9596, 0.62, 0.5195], ["O", 0.0073, 0.6743, 0.6283], ["O", 0.3835, 0.1865, 0.5218], ["O", 0.0082, 0.879, 0.5549], ["Ta", 0.2385, 0.0419, 0.7816], ["Ta", 0.5926, 0.6665, 0.8452], ["Ta", 0.3707, 0.6666, 0.6954], ["O", 0.4937, 0.8016, 0.458], ["O", 0.0528, 0.4022, 0.2126], ["In", 0.7752, 0.3515, 0.4241], ["O", 0.6781, 0.3649, 0.3538], ["Ta", 0.0561, 0.5878, 0.5743], ["O", 0.0829, 0.2931, 0.6596], ["In", 0.6522, 0.0006, 0.4337], ["O", 0.9063, 0.2298, 0.8389], ["In", 0.4431, 0.3755, 0.4684], ["O", 0.6177, 0.6046, 0.2294], ["O", 0.4513, 0.0583, 0.316], ["O", 0.1182, 0.1927, 0.5621], ["O", 0.624, 0.0265, 0.7945], ["In", 0.3766, 0.8521, 0.5094], ["O", 0.7747, 0.2702, 0.5085], ["O", 0.7204, 0.7637, 0.7818], ["Ta", 0.0032, 0.6072, 0.3328], ["O", 0.9547, 0.426, 0.3112], ["O", 0.7343, 0.6231, 0.5836], ["O", 0.6127, 0.3417, 0.4703], ["In", 0.0855, 0.7438, 0.447], ["O", 0.4563, 0.0062, 0.8815], ["Ta", 0.3345, 0.6364, 0.4107], ["O", 0.7161, 0.6868, 0.8934], ["O", 0.8694, 0.1126, 0.4658], ["O", 0.7355, 0.1344, 0.272], ["O", 0.6015, 0.3543, 0.6938], ["O", 0.4278, 0.5443, 0.43], ["O", 0.8167, 0.1313, 0.6081], ["In", 0.7671, 0.5125, 0.6397], ["In", 0.1877, 0.8598, 0.6577], ["In", 0.6709, 0.899, 0.7429], ["O", 0.3433, 0.3152, 0.6364], ["O", 0.4347, 0.7577, 0.3537], ["Ta", 0.7873, 0.2021, 0.7811], ["O", 0.2827, 0.7035, 0.86], ["O", 0.4395, 0.0352, 0.6697], ["O", 0.2382, 0.7305, 0.5731], ["O", 0.512, 0.0585, 0.4639], ["Ta", 0.4333, 0.8683, 0.8312], ["O", 0.9426, 0.5498, 0.4061], ["O", 0.7949, 0.8718, 0.5067], ["O", 0.4079, 0.5322, 0.8721], ["Ta", 0.9299, 0.9803, 0.4428], ["Ta", 0.6331, 0.2057, 0.3066], ["In", 0.9266, 0.2103, 0.5372], ["O", 0.7344, 0.1235, 0.7003], ["O", 0.1646, 0.6538, 0.2829], ["O", 0.9306, 0.8019, 0.4443], ["Ta", 0.1425, 0.4565, 0.2795], ["O", 0.8827, 0.6525, 0.3002], ["O", 0.2376, 0.7172, 0.6907], ["O", 0.5805, 0.2651, 0.5969], ["Ta", 0.986, 0.1035, 0.8304], ["O", 0.0973, 0.903, 0.7226], ["O", 0.3127, 0.9257, 0.7887], ["H", 0.9518, 0.3539, 0.2104], ["H", 0.5586, 0.9406, 0.2458], ["H", 0.548, 0.5397, 0.205], ["H", 0.8147, 0.8441, 0.2884], ["H", 0.4331, 0.0792, 0.8735], ["H", 0.295, 0.6244, 0.8694], ["H", 0.1112, 0.2274, 0.9209], ["H", 0.8328, 0.8781, 0.8921]]}, "structure_after_r2scan": {"lattice_angstrom": [[11.0, 0.0, 0.0], [-5.5, 9.526, 0.0], [0.0, 0.0, 25.158]], "sites_fractional": [["Mo", 0.1861, 0.677, 0.0554], ["S", 0.8526, 0.3432, 0.9939], ["S", 0.8509, 0.3429, 0.1176], ["Mo", 0.3524, 0.0099, 0.0558], ["S", 0.0186, 0.6775, 0.9938], ["S", 0.0195, 0.6757, 0.1182], ["Mo", 0.1862, 0.1763, 0.0568], ["S", 0.8525, 0.8434, 0.9954], ["S", 0.8517, 0.8419, 0.1193], ["Mo", 0.3531, 0.5105, 0.0553], ["S", 0.0174, 0.1756, 0.9964], ["S", 0.0192, 0.1773, 0.1188], ["Mo", 0.5186, 0.8432, 0.0562], ["S", 0.1857, 0.5099, 0.9932], ["S", 0.1889, 0.5126, 0.117], ["Mo", 0.5197, 0.3429, 0.056], ["S", 0.1849, 0.0098, 0.9941], ["S", 0.1866, 0.0099, 0.1186], ["Mo", 0.6856, 0.6761, 0.0565], ["S", 0.3525, 0.3421, 0.9937], ["S", 0.3536, 0.3446, 0.1181], ["Mo", 0.851, 0.0086, 0.0573], ["S", 0.5202, 0.6776, 0.994], ["S", 0.5182, 0.6763, 0.1182], ["Mo", 0.6852, 0.1759, 0.0559], ["S", 0.3528, 0.8435, 0.9937], ["S", 0.3516, 0.8431, 0.118], ["Mo", 0.8522, 0.51, 0.0558], ["S", 0.5193, 0.1767, 0.9937], ["S", 0.519, 0.1761, 0.1181], ["Mo", 0.0191, 0.8433, 0.0568], ["S", 0.6856, 0.51, 0.9939], ["S", 0.6861, 0.509, 0.118], ["Mo", 0.0197, 0.3448, 0.0565], ["S", 0.6858, 0.009, 0.9941], ["S", 0.684, 0.0095, 0.1187], ["In", 0.9142, 0.7799, 0.7664], ["In", 0.1952, 0.2731, 0.3659], ["Ta", 0.2506, 0.3915, 0.5867], ["O", 0.1879, 0.7573, 0.3716], ["O", 0.5598, 0.8225, 0.6694], ["O", 0.1788, 0.4774, 0.3652], ["O", 0.3252, 0.5592, 0.6295], ["O", 0.0473, 0.9619, 0.8156], ["O", 0.3258, 0.1736, 0.7223], ["Ta", 0.1764, 0.0423, 0.538], ["O", 0.8388, 0.5882, 0.805], ["O", 0.3293, 0.5095, 0.735], ["O", 0.2235, 0.6651, 0.4673], ["O", 0.5602, 0.8221, 0.8623], ["O", 0.0749, 0.2549, 0.2998], ["In", 0.6735, 0.4997, 0.2999], ["In", 0.5966, 0.0109, 0.6342], ["O", 0.4484, 0.7746, 0.7638], ["O", 0.5419, 0.4773, 0.8016], ["O", 0.2523, 0.0473, 0.6108], ["O", 0.8909, 0.4224, 0.6232], ["O", 0.6394, 0.317, 0.2596], ["O", 0.1291, 0.2273, 0.8843], ["O", 0.1161, 0.0892, 0.4706], ["O", 0.9203, 0.3538, 0.7329], ["Ta", 0.5613, 0.1921, 0.5215], ["In", 0.6154, 0.709, 0.4119], ["In", 0.3311, 0.3396, 0.8474], ["O", 0.1639, 0.2211, 0.7869], ["O", 0.7434, 0.1824, 0.3819], ["O", 0.3203, 0.5205, 0.2645], ["O", 0.6642, 0.6068, 0.4702], ["O", 0.5268, 0.0079, 0.5598], ["In", 0.8634, 0.0613, 0.3183], ["In", 0.345, 0.8418, 0.3051], ["O", 0.8764, 0.0665, 0.7639], ["O", 0.5958, 0.6101, 0.3407], ["O", 0.7649, 0.8696, 0.2767], ["Ta", 0.6843, 0.4651, 0.7664], ["O", 0.3728, 0.4469, 0.533], ["Ta", 0.9051, 0.2826, 0.6628], ["In", 0.2329, 0.307, 0.7121], ["O", 0.0881, 0.4287, 0.5612], ["Ta", 0.4385, 0.2061, 0.6531], ["Ta", 0.8185, 0.723, 0.5172], ["O", 0.4818, 0.8374, 0.2453], ["O", 0.016, 0.0671, 0.3721], ["O", 0.8627, 0.9761, 0.8792], ["O", 0.7584, 0.9186, 0.3925], ["O", 0.3442, 0.1624, 0.8379], ["O", 0.3588, 0.2824, 0.3986], ["O", 0.2219, 0.9153, 0.4994], ["In", 0.5343, 0.6914, 0.2771], ["O", 0.6832, 0.3018, 0.7919], ["O", 0.7807, 0.6147, 0.711], ["O", 0.9562, 0.6235, 0.5188], ["O", 0.0057, 0.6819, 0.6276], ["O", 0.3812, 0.19, 0.5208], ["O", 0.9986, 0.8852, 0.5512], ["Ta", 0.2352, 0.0435, 0.7818], ["Ta", 0.5877, 0.6697, 0.8456], ["Ta", 0.3693, 0.6696, 0.6956], ["O", 0.5035, 0.8104, 0.4531], ["O", 0.0392, 0.3878, 0.2117], ["In", 0.7761, 0.3618, 0.4285], ["O", 0.6733, 0.3636, 0.3593], ["Ta", 0.0555, 0.594, 0.5739], ["O", 0.0821, 0.2991, 0.6594], ["In", 0.6633, 0.0192, 0.4365], ["O", 0.9019, 0.2328, 0.8376], ["In", 0.4513, 0.3919, 0.4663], ["O", 0.6144, 0.5811, 0.2339], ["O", 0.4611, 0.0518, 0.3179], ["O", 0.1179, 0.1973, 0.5612], ["O", 0.6195, 0.0294, 0.7941], ["In", 0.38, 0.8523, 0.5091], ["O", 0.7688, 0.2633, 0.5076], ["O", 0.7155, 0.7659, 0.7824], ["Ta", 0.008, 0.6023, 0.3341], ["O", 0.9456, 0.4226, 0.3094], ["O", 0.7329, 0.623, 0.5785], ["O", 0.6172, 0.3541, 0.4767], ["In", 0.0896, 0.7474, 0.4484], ["O", 0.4482, 0.0075, 0.8815], ["Ta", 0.31, 0.6346, 0.406], ["O", 0.712, 0.6884, 0.893], ["O", 0.8856, 0.1237, 0.4641], ["O", 0.7393, 0.1194, 0.2785], ["O", 0.6006, 0.3596, 0.6921], ["O", 0.3978, 0.5422, 0.4304], ["O", 0.8163, 0.1367, 0.6079], ["In", 0.7714, 0.5268, 0.6393], ["In", 0.19, 0.8632, 0.6587], ["In", 0.6683, 0.9021, 0.7433], ["O", 0.3396, 0.3158, 0.6363], ["O", 0.4363, 0.7466, 0.3512], ["Ta", 0.7828, 0.2057, 0.7803], ["O", 0.277, 0.7064, 0.8583], ["O", 0.4308, 0.0337, 0.6698], ["O", 0.2373, 0.7369, 0.5744], ["O", 0.5058, 0.0582, 0.4649], ["Ta", 0.4304, 0.8719, 0.8316], ["O", 0.9508, 0.5519, 0.408], ["O", 0.7893, 0.8741, 0.5], ["O", 0.4018, 0.5351, 0.8712], ["Ta", 0.9378, 0.985, 0.4409], ["Ta", 0.6444, 0.2014, 0.3122], ["In", 0.9278, 0.2153, 0.537], ["O", 0.7314, 0.13, 0.6996], ["O", 0.1643, 0.6505, 0.2812], ["O", 0.9355, 0.8045, 0.4442], ["Ta", 0.1329, 0.4468, 0.2772], ["O", 0.8906, 0.6577, 0.3065], ["O", 0.2301, 0.7118, 0.6905], ["O", 0.575, 0.2568, 0.5978], ["Ta", 0.9816, 0.1067, 0.8304], ["O", 0.0958, 0.9066, 0.7224], ["O", 0.311, 0.9291, 0.7876], ["H", 0.9377, 0.3355, 0.2107], ["H", 0.5668, 0.9291, 0.2425], ["H", 0.552, 0.51, 0.2092], ["H", 0.8142, 0.8178, 0.2812], ["H", 0.4289, 0.0836, 0.8743], ["H", 0.2848, 0.624, 0.8668], ["H", 0.1025, 0.2226, 0.9217], ["H", 0.8266, 0.8799, 0.8924]]}, "definitions": "The barrier for holes is the channel's valence edge less the insulator's, and that for electrons is the insulator's conduction edge less the channel's. By our own rule, the glass's valence edge passes over one filled level for every 20 anions, which in oxides usually puts it 0.2 to 0.7 eV under the highest, and with nitrogen can put it further. Its conduction edge passes over up to as many empty levels that are spread over fewer than ten atoms.", "run_times": ["r²SCAN and HSE06 on the channel in our DFT code, 2 runs (3 to 12 atoms): 8 to 30 s each on 16 vCPUs (AMD EPYC, Intel Xeon).", "melt, quench and vibrations of the glass with PET-MAD, 6 runs (108 atoms): 1,815 to 2,124 s each on 4 vCPUs (AMD EPYC).", "r²SCAN relaxation of the glass in our DFT code, 6 runs (108 atoms): 241 to 476 s each on 16 vCPUs (AMD EPYC).", "levels of the glass in our DFT code, once with HSE06 and twice with dielectric-dependent PBE0, 6 runs (108 atoms): 308 to 527 s each on 16 vCPUs (AMD EPYC, Intel Xeon).", "melt and quench of the film with PET-MAD, 16 runs (126 atoms): 1,960 to 2,379 s each on 4 vCPUs (AMD EPYC).", "relaxation of the sheet on the film with PET-MAD and D3, 16 runs (162 atoms): 306 to 633 s each on 4 vCPUs (AMD EPYC, Intel Xeon).", "r²SCAN+rVV10 relaxation of the stack in our DFT code, 16 runs (162 atoms): 56 to 187 s each on 16 vCPUs (AMD EPYC, Intel Xeon)."]}